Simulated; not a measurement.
{"formula": "La2CdCoO6", "space_group": "R-3", "property": "relaxed structure and formation energy", "method": {"name": "r²SCAN+U (U = 2.3 eV on Co)", "program": "dft", "known_error": "On oxides and halides with a U in our tests, it missed measured formation enthalpies by 0.03 eV per atom and volumes by 1% on average. Its competing phases and elements may have used any of our builds. Put on one zero, their energies agreed within 0.13 meV per atom in nine of ten, but about one magnetic run in fifty ended in another state."}, "notes": ["A learned potential took the relaxation's first steps, and DFT finished it. No distortion of lower symmetry was looked for, except any that an order of spins or orbitals brings, so the crystal may be unstable against one.", "The hull is built from a list of measured and predicted phases of these elements, in the same method. Most of those were relaxed by a learned potential and then loosely by DFT, which in a few left the potential's cell as it was.", "The energies of the metals with a U, and of O₂, F₂ and Cl₂, each have a shift that is fitted to measured formation enthalpies.", "Through its 9 O, La shares faces with 1 Cd and 1 Co, edges with 6 La, 3 Cd and 3 Co, and corners with 6 La. Through its 6 O, Cd shares faces with 2 La, edges with 6 La, and corners with 6 Co. Through its 6 O, Co shares faces with 2 La, edges with 6 La, and corners with 6 Cd.", "The formation energy is relative to double hcp La, hcp Cd, Co's fitted energy and O₂'s fitted energy.", "Our list of phases has no other structure of this formula, so none was compared.", "Its gap is called direct or indirect in the zone of the magnetic cell, which is twice as large as the crystal's primitive cell and folds its bands.", "In our tests on oxides, the gap in r²SCAN with a U missed measured ones by 0.5 eV on average, and was about as often too wide as too narrow.", "r²SCAN+U can choose the wrong magnetic order, or give one to a crystal that really has none."], "caution": "Some of these results are doubtful; see the notes after them.", "structure": {"cell": {"a": 5.752, "c": 13.309}, "sites": [["La", "6c", 0, 0, 0.2561], ["Cd", "3a", 0, 0, 0], ["Co", "3b", 0, 0, 0.5], ["O", "18f", 0.0384, 0.4334, 0.2477]], "relaxed_in": "r²SCAN+U (U = 2.3 eV on Co)", "before_relaxation": {"source": "a calculated one from the Alexandria database", "space_group": "R-3", "cell": {"a": 5.828, "c": 13.366}, "sites": [["La", "6c", 0, 0, 0.2594], ["Cd", "3a", 0, 0, 0], ["Co", "3b", 0, 0, 0.5], ["O", "18f", 0.0423, 0.4284, 0.2488]]}}, "values": {"formation_energy_eV_per_atom": -2.465, "energy_above_hull_meV_per_atom": 46, "band_gap_eV": 1.83, "gap_is_direct": false, "least_direct_gap_eV": 1.86, "density_g_per_cm3": 7.12, "volume_Å3_per_atom": 12.71, "magnetic_order": "antiferromagnetic", "kind_of_order_is_decided_in_this_method": true, "net_moment_μB_per_formula_unit": 0.0, "dimensions_of_bonding": 3, "is_polar": false, "nearest_neighbours_Å": {"Co–O": 1.89, "Cd–O": 2.23, "La–O": 2.39}, "neighbours": {"La": "9 O (3 at 2.39, 3 at 2.67 and 3 at 2.97 Å) [3 more O at 3.38 Å]", "Cd": "6 O at 2.23 Å [CdO₆ octahedron, angles 84 to 96°]", "Co": "6 O at 1.89 Å [CoO₆ octahedron]", "O": "1 Co at 1.89 Å, 1 Cd at 2.23 Å and 3 La (1 at 2.39, 1 at 2.67 and 1 at 2.97 Å)"}, "shortest_distances_of_other_pairs_Å": {"La–Co": 3.25, "La–Cd": 3.41, "La–La": 3.91, "Cd–Co": 3.99}, "lowest_mixture_of_other_formulas": [{"formula": "LaCoO3", "space_group": "R-3c", "share_of_atoms": 0.5, "formation_energy_eV_per_atom": -2.546, "structure_is_from": "the Materials Project"}, {"formula": "La2O2(O2)", "space_group": "C2/m", "share_of_atoms": 0.3, "formation_energy_eV_per_atom": -3.24, "structure_is_by_analogy": true}, {"formula": "CdO", "space_group": "Fm-3m", "share_of_atoms": 0.2, "formation_energy_eV_per_atom": -1.331, "structure_is_from": "the Materials Project"}], "energy_above_that_mixture_meV_per_atom": 46}, "notes_on_the_results": {"notes": ["Occupations of the d shells' natural orbitals, out of 1 for each spin, with U = 2.3 eV on Co: Co, majority 1.00 × 3, 0.56 × 2 and minority 0.99 × 2, 0.40 × 2, 0.17.", "The electrons with a U may settle in several states, and this is the lowest that a search found in this cell."]}, "run_times": {"relaxation_and_ground_state": ["The learned potential PET-OMat, first guess at the structure, which DFT may not use (10 atoms): 9 s on 4 vCPUs (AMD EPYC).", "r²SCAN+U single point, 19 runs: from 7 s (10 atoms, 4×4×4 k-mesh, light settings) to 42 s (10 atoms, 4×4×4 k-mesh, spin-polarised) on 4 vCPUs, summing to 6.8 min.", "r²SCAN+U single point, 8 runs (spin-polarised): from 4 s (20 atoms, 32 k-points, light settings) to 18 s (20 atoms, 108 k-points, light settings) on 16 vCPUs, summing to 68 s.", "r²SCAN+U search for the lowest filling of the orbitals, 3 runs (spin-polarised, light settings): from 16 s (20 atoms, 16 k-points) to 4.4 min (10 atoms, 3×3×3 k-mesh) on 4 vCPUs, summing to 5.9 min.", "r²SCAN+U relaxation (10 atoms, 4×4×4 k-mesh, spin-polarised, 6 steps): 22 s on 4 vCPUs (Intel Xeon).", "r²SCAN+U relaxation, 3 runs (10 atoms, spin-polarised): from 46 s (7×7×7 k-mesh, 6 steps) to 71 s (7×7×7 k-mesh, 18 steps) on 16 vCPUs, summing to 3.0 min.", "r²SCAN+U single point with band energies, 3 runs (20 atoms, 200 k-points, spin-polarised): from 13 s (bands at 41 k-points) to 24 s (bands at 51 k-points) on 16 vCPUs, summing to 58 s.", "Together these used 2.2 vCPU-hours."]}}